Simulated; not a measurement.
{"formula": "Sr3PuN4", "space_group": "Fmm2", "property": "magnetic ordering temperature, exchange couplings and magnons", "method": {"name": "r²SCAN fit to collinear orders' energies, with a classical Monte Carlo", "program": "The DFT code and UppASD 6.0.2", "known_error": "Our tests had too few crystals with such spins to give its error."}, "notes": ["The couplings are from the energies of collinear orders, with the relaxed crystal held. 16 runs were made, in cells of up to 32 atoms. The k-meshes have 30 to 80 points.", "The Curie–Weiss temperature is much rougher than an ordering temperature, and can have the wrong sign where couplings compete.", "With the same couplings, quantum spins S would have mean-field and Curie–Weiss temperatures (S + 1)/S times as large as these classical ones.", "The remaining notes are on the crystal's structure and ground state.", "A partly filled 5f shell has several states in r²SCAN, and a calculation can end in one that is up to 0.1 eV per atom above the lowest, with another gap and another ranking of the magnetic orders.", "r²SCAN puts the filled 5f levels of plutonium too high and the empty ones too low, so the real gap may be much wider than r²SCAN's.", "With spin–orbit coupling a gap in r²SCAN is usually too narrow, so it needn't be nearer the real one than the gap without.", "r²SCAN can choose the wrong magnetic order, or give one to a crystal that really has none."], "caution": "The crystal's structure or ground state is in some doubt; see the notes after the results.", "values": {"curie_temperature_K": null}, "structure": {"cell": {"a": 7.369, "b": 10.206, "c": 7.447}, "sites": [["Sr", "4a", 0, 0, 0], ["Sr", "8b", 0.25, 0.25, 0.2448], ["Pu", "4a", 0, 0, 0.481], ["N", "8c", 0, 0.1927, 0.4957], ["N", "8d", 0.2216, 0, 0.2856]], "relaxed_in": "r²SCAN", "starting_structure": "a calculated one, made by putting other elements into a structure from the Materials Project or the Crystallography Open Database and relaxing it with the learned potential PET-OMat"}, "ground_state": {"method": "r²SCAN", "program": "dft", "energy_above_hull_meV_per_atom": 3, "magnetic_order": "ferromagnetic"}, "notes_on_the_results": {"notes": ["Because of the f moments of Pu, none of the figures below is given as a value.", "They are fitted to E = −Σ J e·e over pairs of unit vectors, so a positive J favours parallel spins. There are 5 couplings, out to 7.4 Å, which take in those of longer bonds. Of the couplings, 1 is too small to tell from none, and taken as none. The fit misses the energies by 0.06 meV per spin, where those energies span 11 meV per spin. The spins are Pu 2.0 μB, by the orders' net moments. Spin–orbit coupling is left out, and the functional describes the f moments of Pu badly, so what follows may be far from the truth.", "The chief couplings in meV, each with the first atom's number of such neighbours: Pu–Pu +2.39 (4 at 5.24 Å), +0.33 (4 at 6.29 Å), +0.14 (4 at 6.32 Å), −0.74 (2 at 7.37 Å).", "All of one atom's couplings add up to: Pu +9.99 meV.", "In the model this order is stable against every small turn, so no spiral, canting or other order lies lower.", "In a classical Monte Carlo (UppASD) it orders at 26 K, against 39 K in mean field. The Curie–Weiss temperature is +39 K for these classical spins.", "Magnons, by UppASD's linear spin-wave theory without anisotropy: their band is 22 meV wide, and the stiffness D of ħω = Dq² is 39 meV Å², the geometric mean of three principal values that run from 25 to 70. That is an exchange stiffness A of 0.22 pJ/m.", "The remaining notes are on the crystal's structure and ground state.", "The ground state's moments on plutonium are the spins alone, without the orbital moments that spin–orbit coupling brings. The real moments on plutonium, and their order, may be quite different, or they may vanish."]}, "run_times": {"this_property": ["r²SCAN single point, 10 runs (spin-polarised): from 36 s (32 atoms, 32 k-points) to 83 s (32 atoms, 30 k-points) on 16 vCPUs (Intel Xeon), summing to 10 min.", "r²SCAN single point, 6 runs (16 atoms, spin-polarised): from 42 s (60 k-points) to 1.9 min (64 k-points) on 4 vCPUs (Intel Xeon), summing to 6.7 min.", "UppASD, classical Heisenberg Monte Carlo temperature scan with the model's ground state and spin waves (1 spin and 7 couplings per cell, supercells of some thousands of spins): 18 s on 16 vCPUs (AMD EPYC).", "Together these used 3.2 vCPU-hours."]}}